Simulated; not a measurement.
{"formula": "Ti2Be17", "space_group": "P6_3/mmc", "property": "plasma frequency and Fermi velocity", "method": {"name": "r²SCAN", "program": "The DFT code and BoltzTraP2 26.3.1", "known_error": "In our tests on 28 metals, its plasma frequencies missed the measured ones by 13% in the median and were mostly too high, most of all in the magnets Fe and FeSn, at 1.7 and 2.6 times the measured."}, "notes": ["BoltzTraP2 interpolated the bands from 910 irreducible k-points. The sums over the Fermi surface are at 300 K, without spin–orbit coupling. The plasma frequency is Drude's, unscreened. All electrons are taken to have one mean free path λ, which isn't calculated. Correlations that make electrons heavier are left out."], "structure": {"cell": {"a": 7.331, "c": 7.157}, "sites": [["Ti", "2b", 0, 0, 0.25], ["Ti", "2c", "1/3", "2/3", 0.25], ["Be", "4f", "1/3", "2/3", 0.602], ["Be", "6g", 0.5, 0, 0], ["Be", "12j", 0.3703, 0.0395, 0.25], ["Be", "12k", 0.1644, 0.3288, 0.0152]], "relaxed_in": "r²SCAN", "starting_structure": "a calculated one from the Materials Project"}, "values": {"plasma_frequency_eV": 3.8, "rms_fermi_velocity_1e5_m_per_s": 5.34, "resistivity_times_mean_free_path_1e-16_ohm_m2": 19.4, "lowest_plasma_frequency_eV": 3.54, "highest_plasma_frequency_eV": 4.28, "resistivity_times_mean_free_path_along_best_axis_1e-16_ohm_m2": 14.9, "resistivity_times_mean_free_path_along_worst_axis_1e-16_ohm_m2": 22.8}, "ground_state": {"method": "r²SCAN", "program": "dft", "energy_above_hull_meV_per_atom": 0, "magnetic_order": "none"}, "notes_on_the_results": {"notes": ["The plasma frequency is 3.54 eV in the ab plane and 4.28 along c, with a root mean square of 3.80. On their own k-mesh, these sums have 0.17 states per eV and atom at the Fermi level.", "The resistivity times λ is 22.8 × 10⁻¹⁶ Ω m² in the ab plane and 14.9 along c, with a harmonic mean of 19.4."]}, "run_times": {"this_property": ["r²SCAN single point with band energies, 9 runs (38 atoms, 162 k-points): from 10 s (bands at 32 k-points) to 54 s (bands at 910 k-points) on 16 vCPUs (AMD EPYC), summing to 4.3 min.", "BoltzTraP2, band interpolation and Boltzmann transport, 5 runs (38 atoms): from 3 s (6 bands, 32 irreducible k-points) to 11 s (7 bands, 910 irreducible k-points) on 4 vCPUs (AMD EPYC), summing to 28 s.", "Together these used 71 vCPU-minutes."]}}